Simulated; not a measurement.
{"formula": "SbSI", "space_group": "Pnma", "property": "Bader charges", "method": {"name": "r²SCAN+rVV10, with Bader's analysis of the density", "program": "our DFT code", "known_error": "In our tests on over 100 crystals, our DFT code's and VASP's mean charges of an element differed by 0.01 e in the median, and by about 0.3 e at most, in perchlorates, where our DFT code's match a calculation with all the electrons."}, "notes": ["A Bader charge is not an oxidation state: in a salt it's usually smaller, and in an alloy it also counts how the atoms share the space.", "Our own script averages the atoms' charges, and gives any maximum of the density on a bond between two like atoms of a non-metal or metalloid to those atoms.", "The values leave out spin–orbit coupling.", "The remaining notes are on the crystal's structure and ground state.", "The gap in r²SCAN+rVV10 is typically 20 to 30% too narrow, by our tests.", "With spin–orbit coupling a gap in r²SCAN+rVV10 is usually too narrow, so it needn't be nearer the real one than the gap without."], "caution": "The crystal's structure or ground state is in some doubt; see the notes after the results.", "structure": {"cell": {"a": 8.635, "b": 4.087, "c": 10.226}, "sites": [["Sb", "4c", 0.1172, 0.25, 0.1241], ["S", "4c", 0.3458, 0.25, 0.455], ["I", "4c", 0.0094, 0.25, 0.673]], "relaxed_in": "r²SCAN+rVV10", "starting_structure": "a calculated one from the Materials Project"}, "values": {"mean_charges_e": {"Sb": 1.21, "S": -0.81, "I": -0.4}, "mean_basin_volumes_Å3": {"Sb": 22.9, "S": 26.2, "I": 41.0}}, "ground_state": {"method": "r²SCAN+rVV10", "program": "our DFT code", "energy_above_hull_meV_per_atom": 0, "magnetic_order": "none"}, "notes_on_the_results": {"notes": ["The remaining notes are on the crystal's structure and ground state.", "The crystal's relaxation began in space group Pna2_1 with 12 atoms in the primitive cell, and ended within 0.03 Å of the higher symmetry of space group Pnma.", "Only estimates put some other structures of this formula higher, so one may still be lower. They rest on stored DFT results in our DFT code's r²SCAN, shifted by a fit to the scale of our DFT code's r²SCAN+rVV10. Only the shift depends on structures that a learned potential relaxed."]}, "run_times": {"this_property": ["Our DFT code, r²SCAN+rVV10 single point with Bader charges (12 atoms, 120 k-points): 38 s on 4 vCPUs (AMD EPYC)."]}}